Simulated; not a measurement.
{"formula": "HfCo", "space_group": "Pm-3m", "property": "magnetic order and moments", "units": {"net spin moment": "μB per formula unit", "spin moment of Hf": "μB", "spin moment of Co": "μB"}, "notes": ["An atom's calculated moment is the spin within a sphere whose radius is about 0.4 of its shortest bond. That isn't what is measured: in an ionic crystal it leaves out part of the ion's spin, a tenth in one test. So no difference from a measured moment is worked out.", "The measured volume is a single paper's, mostly at room temperature, and other papers' can differ from it by 1 or 2%.", "A ground state's magnetic order is among collinear orders.", "A ground state's net spin moment is of the spins alone.", "A ground state's spin moment of Hf is of the spin within an atomic sphere.", "A ground state's spin moment of Co is of the spin within an atomic sphere.", "A hybrid's magnetic order is among a few collinear orders from r²SCAN's search.", "The starting structure is a measured one from the Crystallography Open Database, with 2 atoms in the primitive cell.", "Each ground state has the lowest of a few collinear magnetic orders, which needn't be the real crystal's.", "A method without structure_from relaxed the crystal itself. Its time sums all of its runs on this crystal, with any search of magnetic orders. A method with structure_from starts from that ground state, whose runs its time leaves out, and so does one with relaxed_again_from, which then relaxes the crystal by its own method. Runs on elements and free atoms, which many crystals share, are mostly left out too. Machines differ, so like runs' times can differ severalfold. K-points are counted before symmetry."], "calculated": {"the local density approximation": [{"method": "LDA", "program": "our DFT code", "values": {"magnetic order": "none", "net spin moment": 0.0, "spin moment of Hf": 0.0, "spin moment of Co": 0.0}, "volume_above_measured_percent": -8.1, "vCPU_hours": 0.072, "longest_run": "Our DFT code, LDA single point (4 atoms, 1,024 k-points, spin-polarised, light settings): 14 s on 4 vCPUs (AMD EPYC)"}], "GGAs": [{"method": "AM05", "program": "VASP 6.6.1", "values": {"magnetic order": "none", "net spin moment": 0.0, "spin moment of Hf": 0.0, "spin moment of Co": 0.0}, "volume_above_measured_percent": -5.6}, {"method": "BLYP", "program": "our DFT code", "values": {"magnetic order": "ferromagnetic", "net spin moment": 0.91, "spin moment of Hf": 0.04, "spin moment of Co": 1.03}, "volume_above_measured_percent": 3.7, "vCPU_hours": 0.13, "longest_run": "Our DFT code, BLYP relaxation (4 atoms, 3,456 k-points, spin-polarised, 4 steps): 25 s on 4 vCPUs (AMD EPYC)"}, {"method": "PBE", "program": "VASP 6.6.1", "qualified_as": {"magnetic order": "undecided", "net spin moment": "in its own antiferromagnetic order"}, "caution": "Some of these results are doubtful; see the notes after them.", "values": {"magnetic order": "antiferromagnetic", "net spin moment": 0.0, "spin moment of Hf": 0.0, "spin moment of Co": 0.76}, "volume_above_measured_percent": -0.5, "notes_on_the_results": {"notes": ["An earlier run with moments ended about 12 meV per atom below this state, in a state of the electrons that the final runs didn't find again. So the energy here is probably too high by about that, and the differences between the orders are in doubt and aren't counted as couplings."]}}, {"method": "PBE", "program": "our DFT code", "qualified_as": {"magnetic order": "undecided"}, "values": {"magnetic order": "ferromagnetic", "net spin moment": 0.92, "spin moment of Hf": 0.05, "spin moment of Co": 1.06}, "volume_above_measured_percent": 0.4, "vCPU_hours": 0.76, "longest_run": "Our DFT code, PBE relaxation (8 atoms, 288 k-points, spin-polarised, 7 steps): 2.3 min on 4 vCPUs (Intel Xeon)"}, {"method": "PBEsol", "program": "our DFT code", "qualified_as": {"magnetic order": "undecided"}, "values": {"magnetic order": "ferromagnetic", "net spin moment": 0.54, "spin moment of Hf": 0.03, "spin moment of Co": 0.61}, "volume_above_measured_percent": -4.6, "vCPU_hours": 1.0, "longest_run": "Our DFT code, PBEsol single point (8 atoms, 512 k-points, spin-polarised, light settings): 2.7 min on 4 vCPUs (Intel Xeon)"}, {"method": "PBEsol", "program": "VASP 6.6.1", "qualified_as": {"magnetic order": "undecided"}, "values": {"magnetic order": "ferromagnetic", "net spin moment": 0.27, "spin moment of Hf": 0.02, "spin moment of Co": 0.31}, "volume_above_measured_percent": -5.2}, {"method": "revPBE", "program": "our DFT code", "values": {"magnetic order": "ferromagnetic", "net spin moment": 0.94, "spin moment of Hf": 0.07, "spin moment of Co": 1.13}, "volume_above_measured_percent": 2.5, "vCPU_hours": 0.35, "longest_run": "Our DFT code, revPBE relaxation (8 atoms, 256 k-points, spin-polarised, 8 steps): 65 s on 4 vCPUs (AMD EPYC)"}, {"method": "RPBE", "program": "our DFT code", "values": {"magnetic order": "ferromagnetic", "net spin moment": 0.95, "spin moment of Hf": 0.08, "spin moment of Co": 1.15}, "volume_above_measured_percent": 3.3, "vCPU_hours": 0.44, "longest_run": "Our DFT code, RPBE relaxation (8 atoms, 256 k-points, spin-polarised, 7 steps): 60 s on 4 vCPUs (AMD EPYC)"}], "GGAs with dispersion forces": [{"method": "BEEF-vdW", "program": "VASP 6.6.1", "values": {"magnetic order": "ferromagnetic", "net spin moment": 0.95, "spin moment of Hf": 0.07, "spin moment of Co": 1.14}, "volume_above_measured_percent": 0.8}, {"method": "optB86b-vdW", "program": "VASP 6.6.1", "values": {"magnetic order": "none", "net spin moment": 0.0, "spin moment of Hf": 0.0, "spin moment of Co": 0.0}, "volume_above_measured_percent": -3.9}, {"method": "PBE+D3", "program": "our DFT code", "qualified_as": {"magnetic order": "undecided", "net spin moment": "in its own antiferromagnetic order"}, "values": {"magnetic order": "antiferromagnetic", "net spin moment": 0.0, "spin moment of Hf": 0.06, "spin moment of Co": 0.9}, "volume_above_measured_percent": -2.8, "vCPU_hours": 1.0, "longest_run": "Our DFT code, PBE+D3 relaxation (8 atoms, 1,728 k-points, spin-polarised, 4 steps): 2.0 min on 16 vCPUs (Intel Xeon)"}, {"method": "rev-vdW-DF2", "program": "VASP 6.6.1", "values": {"magnetic order": "none", "net spin moment": 0.0, "spin moment of Hf": 0.0, "spin moment of Co": 0.0}, "volume_above_measured_percent": -3.7}, {"method": "revPBE+D3", "program": "our DFT code", "qualified_as": {"magnetic order": "undecided"}, "values": {"magnetic order": "ferromagnetic", "net spin moment": 0.9, "spin moment of Hf": 0.04, "spin moment of Co": 1.02}, "volume_above_measured_percent": -3.3, "vCPU_hours": 0.64, "longest_run": "Our DFT code, revPBE+D3 relaxation (8 atoms, 288 k-points, spin-polarised, 6 steps): 1.8 min on 4 vCPUs (AMD EPYC)"}, {"method": "vdW-DF-cx", "program": "VASP 6.6.1", "qualified_as": {"magnetic order": "undecided"}, "values": {"magnetic order": "ferromagnetic", "net spin moment": 0.28, "spin moment of Hf": 0.02, "spin moment of Co": 0.33}, "volume_above_measured_percent": -4.9}, {"method": "vdW-DF3-opt2", "program": "VASP 6.6.1", "values": {"magnetic order": "none", "net spin moment": 0.0, "spin moment of Hf": 0.0, "spin moment of Co": 0.0}, "volume_above_measured_percent": -4.0}], "meta-GGAs": [{"method": "LAK", "program": "VASP 6.6.1", "values": {"magnetic order": "ferromagnetic", "net spin moment": 0.97, "spin moment of Hf": 0.28, "spin moment of Co": 1.64}, "volume_above_measured_percent": 6.1}, {"method": "MS2", "program": "VASP 6.6.1", "notes": ["In our tests on magnetic metals, MS2's runs in VASP on one structure settled in states up to 0.17 eV per atom apart."], "values": {"magnetic order": "ferromagnetic", "net spin moment": 1.0, "spin moment of Hf": 0.12, "spin moment of Co": 1.3}, "volume_above_measured_percent": -1.9}, {"method": "r²SCAN", "program": "our DFT code", "notes": ["In our tests r²SCAN made most magnetic metals' net moments too large, a few by over half. A weak moment can be several times too large, and even a large one may not be real."], "values": {"magnetic order": "ferromagnetic", "net spin moment": 0.97, "spin moment of Hf": 0.18, "spin moment of Co": 1.44}, "volume_above_measured_percent": 0.5, "vCPU_hours": 1.1, "longest_run": "Our DFT code, r²SCAN relaxation (4 atoms, 3,150 k-points, spin-polarised, 7 steps): 99 s on 16 vCPUs (AMD EPYC)"}, {"method": "r²SCAN", "program": "VASP 6.6.1", "notes": ["In our tests r²SCAN made most magnetic metals' net moments too large, a few by over half. A weak moment can be several times too large, and even a large one may not be real."], "values": {"magnetic order": "ferromagnetic", "net spin moment": 0.96, "spin moment of Hf": 0.18, "spin moment of Co": 1.44}, "volume_above_measured_percent": 0.0}, {"method": "r²SCAN", "program": "ABINIT 10.8.3", "notes": ["In our tests r²SCAN made most magnetic metals' net moments too large, a few by over half. A weak moment can be several times too large, and even a large one may not be real."], "values": {"magnetic order": "ferromagnetic", "net spin moment": 0.96, "spin moment of Hf": 0.18, "spin moment of Co": 1.43}, "volume_above_measured_percent": 0.4}, {"method": "r²SCAN+D3", "program": "our DFT code", "notes": ["In our tests, without D3, r²SCAN made most magnetic metals' net moments too large, a few by over half. A weak moment can be several times too large, and even a large one may not be real."], "values": {"magnetic order": "ferromagnetic", "net spin moment": 0.97, "spin moment of Hf": 0.17, "spin moment of Co": 1.42}, "volume_above_measured_percent": -0.9, "vCPU_hours": 0.85, "longest_run": "Our DFT code, r²SCAN+D3 relaxation (4 atoms, 3,388 k-points, spin-polarised, 7 steps): 80 s on 16 vCPUs (AMD EPYC)"}, {"method": "r²SCAN+D4", "program": "our DFT code", "notes": ["In our tests, without D4, r²SCAN made most magnetic metals' net moments too large, a few by over half. A weak moment can be several times too large, and even a large one may not be real."], "values": {"magnetic order": "ferromagnetic", "net spin moment": 0.97, "spin moment of Hf": 0.18, "spin moment of Co": 1.43}, "volume_above_measured_percent": -0.1, "vCPU_hours": 0.7, "longest_run": "Our DFT code, r²SCAN+D4 relaxation (8 atoms, 288 k-points, spin-polarised, 7 steps): 59 s on 16 vCPUs (AMD EPYC)"}, {"method": "r²SCAN+rVV10", "program": "our DFT code", "notes": ["In our tests, without rVV10, r²SCAN made most magnetic metals' net moments too large, a few by over half. A weak moment can be several times too large, and even a large one may not be real."], "values": {"magnetic order": "ferromagnetic", "net spin moment": 0.97, "spin moment of Hf": 0.18, "spin moment of Co": 1.42}, "volume_above_measured_percent": -0.6, "vCPU_hours": 1.6, "longest_run": "Our DFT code, r²SCAN+rVV10 relaxation (4 atoms, 3,388 k-points, spin-polarised, 7 steps): 2.5 min on 16 vCPUs (AMD EPYC)"}], "hybrid functionals": [{"method": "B3LYP", "program": "our DFT code", "notes": ["In a magnetic alloy or element, B3LYP has several states of the d orbitals, and one of lower symmetry may lie below this one. In our tests in HSE06 one did in four of eight such metals, by 0.04 to 0.21 eV per atom. Opposed spins can themselves lower the symmetry and reach such a state, so the difference between the two orders may be off by as much."], "values": {"magnetic order": "ferromagnetic", "net spin moment": 0.98, "spin moment of Hf": 0.27, "spin moment of Co": 1.62}, "volume_above_measured_percent": 5.6, "vCPU_hours": 51, "longest_run": "Our DFT code, B3LYP relaxation (8 atoms, 432 k-points, spin-polarised, 8 steps): 62 min on 32 vCPUs (Intel Xeon)"}, {"method": "HSE06", "program": "our DFT code", "notes": ["In a magnetic alloy or element, HSE06 has several states of the d orbitals, and one of lower symmetry may lie below this one. In our tests in HSE06 one did in four of eight such metals, by 0.04 to 0.21 eV per atom. Opposed spins can themselves lower the symmetry and reach such a state, so the difference between the two orders may be off by as much."], "values": {"magnetic order": "ferromagnetic", "net spin moment": 0.98, "spin moment of Hf": 0.32, "spin moment of Co": 1.74}, "volume_above_measured_percent": 4.1, "vCPU_hours": 19, "longest_run": "Our DFT code, HSE06 relaxation (8 atoms, 432 k-points, spin-polarised, 6 steps): 19 min on 32 vCPUs (Intel Xeon)"}, {"method": "HSE06+D3", "program": "our DFT code", "notes": ["In a magnetic alloy or element, HSE06+D3 has several states of the d orbitals, and one of lower symmetry may lie below this one. In our tests in HSE06 one did in four of eight such metals, by 0.04 to 0.21 eV per atom. Opposed spins can themselves lower the symmetry and reach such a state, so the difference between the two orders may be off by as much."], "values": {"magnetic order": "ferromagnetic", "net spin moment": 0.98, "spin moment of Hf": 0.29, "spin moment of Co": 1.69}, "volume_above_measured_percent": -0.4, "vCPU_hours": 51, "longest_run": "Our DFT code, HSE06+D3 relaxation (8 atoms, 1,024 k-points, spin-polarised, 4 steps): 43 min on 32 vCPUs (AMD EPYC)"}, {"method": "HSEsol", "program": "our DFT code", "notes": ["In a magnetic alloy or element, HSEsol has several states of the d orbitals, and one of lower symmetry may lie below this one. In our tests in HSE06 one did in four of eight such metals, by 0.04 to 0.21 eV per atom. Opposed spins can themselves lower the symmetry and reach such a state, so the difference between the two orders may be off by as much."], "values": {"magnetic order": "ferromagnetic", "net spin moment": 0.98, "spin moment of Hf": 0.29, "spin moment of Co": 1.68}, "volume_above_measured_percent": 0.6, "vCPU_hours": 23, "longest_run": "Our DFT code, HSEsol relaxation (8 atoms, 432 k-points, spin-polarised, 6 steps): 26 min on 32 vCPUs (AMD EPYC)"}, {"method": "PBE0", "program": "our DFT code", "notes": ["In a magnetic alloy or element, PBE0 has several states of the d orbitals, and one of lower symmetry may lie below this one. In our tests in HSE06 one did in four of eight such metals, by 0.04 to 0.21 eV per atom. Opposed spins can themselves lower the symmetry and reach such a state, so the difference between the two orders may be off by as much."], "values": {"magnetic order": "ferromagnetic", "net spin moment": 0.97, "spin moment of Hf": 0.32, "spin moment of Co": 1.74}, "volume_above_measured_percent": 4.1, "vCPU_hours": 46, "longest_run": "Our DFT code, PBE0 relaxation (8 atoms, 432 k-points, spin-polarised, 7 steps): 51 min on 32 vCPUs (Intel Xeon)"}, {"method": "r²SCAN0", "program": "our DFT code", "notes": ["In a magnetic alloy or element, r²SCAN0 has several states of the d orbitals, and one of lower symmetry may lie below this one. In our tests in HSE06 one did in four of eight such metals, by 0.04 to 0.21 eV per atom. Opposed spins can themselves lower the symmetry and reach such a state, so the difference between the two orders may be off by as much."], "values": {"magnetic order": "ferromagnetic", "net spin moment": 1.0, "spin moment of Hf": 0.35, "spin moment of Co": 1.84}, "volume_above_measured_percent": 4.4, "vCPU_hours": 37, "longest_run": "Our DFT code, r²SCAN0 relaxation (8 atoms, 432 k-points, spin-polarised, 7 steps): 30 min on 32 vCPUs (Intel Xeon)"}, {"method": "r²SCANh", "program": "our DFT code", "notes": ["In a magnetic alloy or element, r²SCANh has several states of the d orbitals, and one of lower symmetry may lie below this one. In our tests in HSE06 one did in four of eight such metals, by 0.04 to 0.21 eV per atom. Opposed spins can themselves lower the symmetry and reach such a state, so the difference between the two orders may be off by as much."], "values": {"magnetic order": "ferromagnetic", "net spin moment": 0.97, "spin moment of Hf": 0.27, "spin moment of Co": 1.65}, "volume_above_measured_percent": 2.3, "vCPU_hours": 23, "longest_run": "Our DFT code, r²SCANh relaxation (8 atoms, 432 k-points, spin-polarised, 7 steps): 23 min on 32 vCPUs (AMD EPYC)"}]}, "without_a_value": [{"methods": ["vdW-DF2 in VASP", "optB88-vdW in VASP", "rVV10 in VASP", "revTPSS in VASP", "r²SCAN-L in VASP", "OFR2 in VASP"], "why": "It gave no result. The electrons settled in another state when the bands were calculated."}, {"methods": ["PBE+U in our DFT code"], "why": "Our set-up doesn't run it: PBE+U's Hubbard U and elements' energies were fitted to oxides, and don't hold in an alloy."}, {"methods": ["SCAN in VASP"], "why": "Our set-up doesn't run it."}]}